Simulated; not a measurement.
{"material": "amorphous SiO₂/largely crystalline HfO₂ with an oxide layer of 75% Lu and 25% Sr", "family": "dipole layers between amorphous silica and largely crystalline hafnia", "design": {"dopant": "Lu", "codopant": "Sr", "share": 25}, "added_cations_1e14_per_cm2": {"Lu": 5.44, "Sr": 1.81}, "method": "Learned potentials made this structure. NEP89 quenched the two films, and PET-MAD relaxed them, and then, with every mass set to 25 u, melted the middle of the stack at 5000 K, held it at 3200 K for 4.5 ps, cooled it to 1400 K in 9 ps and then to 100 K, and relaxed it. r²SCAN at 500 eV (PAW, Γ point, dipole correction) then relaxed it for up to 12 steps, towards 0.12 eV/Å. Atoms tagged 0 stayed where the potentials put them, and those tagged 2 moved as one body. The undoped stacks' and crystalline oxides' values were calculated beforehand in the DFT code, with the same PAW files. A threshold shift is the vacuum step of a blank, which is the same stack with a layer of HfO₂, less this stack's.", "check_against_measurements": "This method missed its check: for six elements, differences between mean shifts were 0.32 V off, where 0.25 was allowed and predicting no change gives 0.44. That supports a large change's direction, and not its size. The other quantities are unchecked. No measured shift was compared for Lu. Measured with Sr alone, in other stacks: the most negative of five caps of unknown dose (Kirsch et al., Applied Physics Letters, 2008), whose shifts were 0.25 to 0.6 V in size (Sivasubramani et al., VLSI Symposium 2007).", "limits": "There is no silicon channel, gate metal or fixed charge, and the layer was put at the interface by hand. The potentials have no explicit long-range electrostatics. PET-MAD's energies favour large dipoles more than r²SCAN's do, so it probably exaggerates differences between layers. The slab's free faces can set its gap. The melt's height is fixed by an assumed volume for each oxide, which the added thickness mostly repeats.", "note": "This is one small glass. Its step scatters from glass to glass by 0.6 to 1.2 V, depending on the layer, so only the mean of many is a prediction. A state's shares are as the DFT code divides it among the atoms, and another division would give other shares.", "zero_of_the_shifts": "The blank only adds HfO₂ to HfO₂, which should shift nothing, yet its vacuum step lies 0.26 ± 0.05 V from that of the stack with no layer, for an unknown cause. So the zero of these shifts is unsure by about that much, and those from the blank were mostly more negative than the measured ones.", "threshold_shift_of_all_cells_V": {"mean": -0.418, "standard_error": 0.079, "cells": 126, "mean_from_the_stack_with_no_layer": -0.154}, "r2SCAN": {"vacuum_step_hafnia_less_silica_eV": -2.269, "slab_gap_eV": 3.792, "highest_filled_state_shares": {"O": 0.93, "Si": 0.03, "Hf": 0.0, "Lu": 0.04, "Sr": 0.0}, "lowest_empty_state_shares": {"O": 0.39, "Si": 0.0, "Hf": 0.61, "Lu": 0.0, "Sr": 0.0}, "threshold_shift_V": 0.444, "largest_force_left_eV_per_angstrom": 0.058, "dopants": {"Lu": {"effective_coordination_number": 5.21, "oxygen_bond_angstrom": 2.207, "share_of_its_oxygens_on_Si": 0.73, "share_of_its_oxygens_on_Hf": 0.38}, "Sr": {"effective_coordination_number": 6.14, "oxygen_bond_angstrom": 2.563, "share_of_its_oxygens_on_Si": 0.33, "share_of_its_oxygens_on_Hf": 0.58}}, "Si_O_Si_bridges": 40, "oxygens_on_one_Si": 17, "O_O_bonds": 0}, "structure_from_the_learned_potentials": {"cell_angstrom": [10.5, 10.5, 28.0], "elements": "O Si O O O O O O Si Si O O O Si O O O Si O O Si O O O Si Si O Si Si Si Si O O O O O O Si Si O Si O Si O O O O O Si Si O O O Si O O O Si O O Si O Si O O Si Si O O O O O Hf O O O Hf O O O O O O O O O Hf O Hf O O O O O O O Hf O O O O O Hf O Hf O O O Hf O Hf Hf Hf O O O Hf O Hf Hf O O O Hf Hf O Hf O Hf O O Hf O O O Hf O Hf Hf Hf O Hf O O O O Lu Lu O O O Lu O O O Lu Sr O Lu Lu O O Sr", "tags": "1100001100011111010100011011000110001000100101011100010010010101011010002121112222112222121221221112211112122222121211112112212221221111121221111111111111111111111", "positions_angstrom": [[8.094, 7.139, 14.423], [0.723, 1.199, 9.178], [7.84, 9.416, 5.607], [8.157, 5.403, 7.396], [1.144, 0.239, 5.854], [3.814, 4.537, 5.594], [5.341, 9.084, 10.4], [6.235, 1.038, 9.866], [5.002, 1.686, 6.129], [2.759, 5.348, 6.557], [5.724, 2.92, 5.383], [1.536, 9.798, 12.49], [6.04, 0.795, 13.226], [4.633, 1.586, 13.204], [7.798, 9.616, 9.962], [2.69, 2.517, 11.164], [7.448, 3.324, 8.905], [7.614, 5.984, 13.314], [1.737, 1.59, 7.976], [0.635, 6.236, 11.496], [8.158, 5.497, 5.769], [0.932, 2.723, 5.656], [3.029, 6.828, 5.975], [8.773, 1.787, 11.976], [9.8, 5.358, 11.237], [9.995, 9.21, 8.659], [10.134, 8.542, 10.104], [2.076, 0.972, 11.764], [6.322, 9.556, 6.173], [4.019, 7.942, 6.591], [8.679, 4.283, 8.446], [5.4, 5.868, 9.88], [9.299, 5.044, 9.749], [1.177, 5.092, 6.456], [6.14, 9.698, 7.791], [0.122, 8.522, 5.611], [2.918, 9.385, 14.909], [4.744, 5.787, 8.453], [5.435, 4.437, 5.838], [9.903, 0.354, 8.709], [2.295, 8.806, 13.544], [5.652, 0.36, 5.513], [0.051, 3.935, 6.234], [6.107, 6.371, 12.879], [9.838, 3.474, 7.628], [4.906, 3.3, 9.904], [8.956, 8.503, 7.647], [10.075, 3.986, 12.065], [10.161, 2.431, 11.567], [6.025, 2.47, 9.06], [4.578, 7.365, 8.028], [5.369, 8.294, 5.759], [9.338, 4.465, 5.28], [7.59, 8.696, 14.223], [8.583, 6.984, 5.368], [2.973, 9.179, 6.5], [1.609, 0.414, 10.294], [1.333, 9.26, 6.457], [5.412, 1.902, 7.674], [4.864, 3.07, 12.506], [9.041, 8.372, 6.025], [5.977, 8.824, 14.294], [1.845, 1.586, 6.356], [8.348, 9.184, 12.864], [5.596, 4.886, 7.4], [3.912, 3.551, 11.194], [6.336, 9.852, 9.38], [3.397, 1.702, 5.946], [1.539, 3.059, 16.051], [3.217, 5.222, 8.14], [0.969, 8.95, 8.014], [6.674, 5.241, 5.139], [6.486, 7.549, 22.434], [9.669, 9.357, 19.143], [10.442, 5.81, 22.808], [3.971, 5.867, 19.23], [8.463, 9.322, 17.416], [4.23, 0.522, 16.994], [2.384, 9.306, 22.855], [5.189, 9.298, 22.804], [2.702, 4.051, 21.031], [10.483, 4.062, 20.845], [3.917, 2.198, 19.126], [9.266, 2.273, 19.228], [2.384, 5.8, 22.849], [7.958, 0.552, 21.044], [6.484, 0.549, 22.431], [7.63, 9.302, 22.861], [10.413, 4.058, 18.657], [10.489, 0.553, 20.848], [9.4, 5.762, 19.219], [10.434, 2.313, 22.799], [2.708, 0.551, 21.04], [1.045, 5.489, 17.768], [5.239, 7.543, 20.846], [7.961, 7.556, 21.05], [0.221, 0.71, 18.748], [1.729, 0.24, 17.485], [8.011, 9.669, 15.441], [5.232, 4.048, 20.838], [2.378, 2.305, 22.85], [0.984, 5.091, 14.44], [5.395, 7.399, 18.704], [2.755, 7.034, 16.124], [2.724, 2.07, 17.254], [10.491, 7.567, 20.855], [8.674, 6.251, 12.053], [7.955, 4.057, 21.038], [3.822, 5.8, 21.321], [7.625, 2.302, 22.85], [9.073, 5.806, 21.334], [1.235, 4.054, 22.428], [2.106, 5.89, 13.012], [5.238, 0.545, 20.843], [1.292, 2.496, 18.693], [5.187, 5.794, 22.8], [2.976, 8.996, 16.981], [3.83, 3.908, 17.035], [0.211, 7.343, 18.658], [5.023, 4.192, 18.7], [5.183, 2.301, 22.797], [9.171, 3.762, 17.056], [1.88, 8.25, 18.422], [1.24, 7.556, 22.438], [1.235, 0.555, 22.433], [6.374, 5.574, 18.471], [3.824, 9.302, 21.327], [7.63, 5.799, 22.859], [9.068, 2.306, 21.325], [3.582, 5.197, 14.36], [10.44, 9.314, 22.819], [3.819, 2.302, 21.32], [7.194, 8.111, 18.276], [4.339, 9.332, 19.17], [7.741, 4.533, 13.975], [5.252, 0.645, 18.761], [6.862, 0.264, 17.59], [6.48, 4.05, 22.426], [7.94, 2.167, 17.472], [9.077, 9.306, 21.339], [2.709, 7.554, 21.043], [2.267, 5.069, 16.05], [1.113, 7.672, 13.672], [5.884, 5.645, 15.76], [3.408, 7.684, 12.888], [4.85, 8.209, 16.911], [5.9, 0.375, 15.472], [4.954, 7.233, 11.318], [3.503, 0.663, 12.54], [9.692, 7.782, 17.025], [0.061, 2.448, 10.009], [5.652, 3.925, 14.683], [3.395, 5.065, 11.548], [6.383, 2.574, 18.636], [9.426, 0.718, 17.21], [7.455, 0.288, 11.694], [8.027, 5.957, 16.774], [0.782, 1.725, 12.534], [4.69, 7.123, 14.964], [10.223, 8.31, 12.066], [6.978, 2.34, 15.726], [4.41, 1.953, 14.766], [9.96, 3.195, 14.611]]}, "structure_after_r2SCAN": {"cell_angstrom": [10.5, 10.5, 28.0], "elements": "O Si O O O O O O Si Si O O O Si O O O Si O O Si O O O Si Si O Si Si Si Si O O O O O O Si Si O Si O Si O O O O O Si Si O O O Si O O O Si O O Si O Si O O Si Si O O O O O Hf O O O Hf O O O O O O O O O Hf O Hf O O O O O O O Hf O O O O O Hf O Hf O O O Hf O Hf Hf Hf O O O Hf O Hf Hf O O O Hf Hf O Hf O Hf O O Hf O O O Hf O Hf Hf Hf O Hf O O O O Lu Lu O O O Lu O O O Lu Sr O Lu Lu O O Sr", "tags": "1100001100011111010100011011000110001000100101011100010010010101011010002121112222112222121221221112211112122222121211112112212221221111121221111111111111111111111", "positions_angstrom": [[8.249, 7.065, 14.396], [0.754, 1.157, 9.179], [7.84, 9.416, 5.607], [8.157, 5.403, 7.396], [1.144, 0.239, 5.854], [3.814, 4.537, 5.594], [5.322, 9.125, 10.386], [6.305, 1.031, 9.854], [5.002, 1.686, 6.129], [2.759, 5.348, 6.557], [5.724, 2.92, 5.383], [1.653, 9.716, 12.474], [6.157, 0.745, 13.204], [4.728, 1.504, 13.205], [7.801, 9.548, 9.944], [2.793, 2.376, 11.11], [7.448, 3.324, 8.905], [7.756, 5.911, 13.289], [1.737, 1.59, 7.976], [0.758, 6.195, 11.462], [8.158, 5.497, 5.769], [0.932, 2.723, 5.656], [3.029, 6.828, 5.975], [8.894, 1.749, 12.014], [9.929, 5.304, 11.215], [9.995, 9.21, 8.659], [10.149, 8.538, 10.101], [2.17, 0.876, 11.743], [6.322, 9.556, 6.173], [4.019, 7.942, 6.591], [8.679, 4.283, 8.446], [5.394, 5.871, 9.885], [9.346, 4.999, 9.754], [1.177, 5.092, 6.456], [6.14, 9.698, 7.791], [0.122, 8.522, 5.611], [3.04, 9.328, 14.9], [4.744, 5.787, 8.453], [5.435, 4.437, 5.838], [9.903, 0.354, 8.709], [2.418, 8.732, 13.54], [5.652, 0.36, 5.513], [0.051, 3.935, 6.234], [6.248, 6.314, 12.868], [9.838, 3.474, 7.628], [4.956, 3.288, 9.9], [8.956, 8.503, 7.647], [10.229, 3.946, 12.065], [10.277, 2.385, 11.577], [6.052, 2.452, 9.047], [4.578, 7.365, 8.028], [5.369, 8.294, 5.759], [9.338, 4.465, 5.28], [7.761, 8.623, 14.188], [8.583, 6.984, 5.368], [2.973, 9.179, 6.5], [1.63, 0.335, 10.282], [1.333, 9.26, 6.457], [5.412, 1.902, 7.674], [4.929, 2.985, 12.501], [9.041, 8.372, 6.025], [6.152, 8.762, 14.269], [1.845, 1.586, 6.356], [8.482, 9.131, 12.823], [5.596, 4.886, 7.4], [3.971, 3.452, 11.189], [6.349, 9.853, 9.372], [3.397, 1.702, 5.946], [1.761, 2.964, 16.03], [3.217, 5.222, 8.14], [0.969, 8.95, 8.014], [6.674, 5.241, 5.139], [6.782, 7.435, 22.398], [9.909, 9.254, 19.106], [10.738, 5.697, 22.772], [4.239, 5.754, 19.198], [8.723, 9.208, 17.371], [4.483, 0.406, 16.973], [2.68, 9.193, 22.819], [5.485, 9.184, 22.768], [2.999, 3.938, 20.995], [10.779, 3.948, 20.808], [4.175, 2.092, 19.089], [9.525, 2.159, 19.19], [2.681, 5.687, 22.813], [8.254, 0.438, 21.007], [6.78, 0.436, 22.395], [7.926, 9.189, 22.825], [10.668, 3.943, 18.61], [10.785, 0.44, 20.811], [9.662, 5.642, 19.188], [10.73, 2.2, 22.762], [3.004, 0.438, 21.004], [1.301, 5.386, 17.751], [5.535, 7.43, 20.81], [8.257, 7.443, 21.014], [0.476, 0.601, 18.698], [1.975, 0.141, 17.445], [8.215, 9.568, 15.414], [5.528, 3.934, 20.802], [2.674, 2.192, 22.814], [1.168, 4.999, 14.439], [5.647, 7.295, 18.654], [2.957, 6.942, 16.089], [2.979, 1.969, 17.2], [10.787, 7.454, 20.819], [8.807, 6.191, 12.043], [8.251, 3.944, 21.002], [4.119, 5.687, 21.285], [7.922, 2.189, 22.813], [9.369, 5.693, 21.298], [1.531, 3.941, 22.392], [2.239, 5.822, 13.0], [5.534, 0.431, 20.807], [1.548, 2.388, 18.646], [5.484, 5.68, 22.764], [3.188, 8.887, 16.942], [4.073, 3.806, 16.997], [0.464, 7.218, 18.607], [5.284, 4.085, 18.656], [5.48, 2.188, 22.761], [9.407, 3.654, 17.022], [2.114, 8.165, 18.413], [1.537, 7.443, 22.402], [1.531, 0.442, 22.396], [6.628, 5.459, 18.42], [4.12, 9.188, 21.29], [7.926, 5.686, 22.823], [9.364, 2.193, 21.288], [3.769, 5.122, 14.327], [10.736, 9.201, 22.782], [4.115, 2.188, 21.284], [7.447, 7.986, 18.204], [4.616, 9.217, 19.157], [7.89, 4.455, 13.938], [5.504, 0.537, 18.724], [7.125, 0.154, 17.584], [6.777, 3.937, 22.39], [8.183, 2.049, 17.438], [9.373, 9.193, 21.302], [3.005, 7.44, 21.007], [2.495, 4.966, 16.011], [1.244, 7.599, 13.682], [6.078, 5.55, 15.735], [3.545, 7.627, 12.89], [5.06, 8.093, 16.879], [6.103, 0.296, 15.442], [5.096, 7.274, 11.315], [3.595, 0.584, 12.553], [9.952, 7.672, 16.974], [0.138, 2.416, 10.018], [5.835, 3.828, 14.66], [3.4, 4.931, 11.55], [6.64, 2.46, 18.616], [9.682, 0.613, 17.163], [7.57, 0.252, 11.664], [8.259, 5.846, 16.716], [0.902, 1.666, 12.54], [4.89, 7.024, 14.917], [10.358, 8.235, 12.042], [7.179, 2.241, 15.716], [4.55, 1.86, 14.78], [10.181, 3.086, 14.595]]}, "run_times": ["melt and quench of 2 cells with the learned potential PET-MAD, 64 runs (163 atoms): 2,035 to 5,457 s each on 4 vCPUs (AMD EPYC, Intel Xeon).", "r²SCAN relaxation, 127 runs (163 atoms): 138 to 1,285 s each on 16 vCPUs (AMD EPYC, Intel Xeon).", "HSE06 single point, 4 runs (163 atoms): 678 to 1,212 s each on 16 vCPUs (Intel Xeon)."]}